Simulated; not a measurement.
{"formula": "La2MgSi3", "space_group": "Fmmm", "property": "plasma frequency and Fermi velocity", "method": {"name": "r²SCAN", "program": "The DFT code and BoltzTraP2 26.3.1", "known_error": "In our tests on 28 metals, its plasma frequencies missed the measured ones by 13% in the median and were mostly too high, most of all in the magnets Fe and FeSn, at 1.7 and 2.6 times the measured."}, "notes": ["BoltzTraP2 interpolated the bands from 13328 irreducible k-points. The sums over the Fermi surface are at 300 K, without spin–orbit coupling. The plasma frequency is Drude's, unscreened. All electrons are taken to have one mean free path λ, which isn't calculated. Correlations that make electrons heavier are left out."], "structure": {"cell": {"a": 8.537, "b": 8.887, "c": 14.728}, "sites": [["La", "8f", 0.25, 0.25, 0.25], ["La", "8h", 0, 0.2418, 0], ["Mg", "8i", 0, 0, 0.3349], ["Si", "8i", 0, 0, 0.1617], ["Si", "16n", 0.2422, 0, 0.0805]], "relaxed_in": "r²SCAN", "starting_structure": "a calculated one from the Alexandria database"}, "values": {"plasma_frequency_eV": 2.34, "rms_fermi_velocity_1e5_m_per_s": 4.24, "resistivity_times_mean_free_path_1e-16_ohm_m2": 40.3, "lowest_plasma_frequency_eV": 2.09, "highest_plasma_frequency_eV": 2.65, "resistivity_times_mean_free_path_along_best_axis_1e-16_ohm_m2": 32.4, "resistivity_times_mean_free_path_along_worst_axis_1e-16_ohm_m2": 49.5}, "ground_state": {"method": "r²SCAN", "program": "dft", "energy_above_hull_meV_per_atom": 69, "magnetic_order": "none"}, "notes_on_the_results": {"notes": ["The plasma frequency is 2.65 eV along c, 2.27 along a and 2.09 along b, with a root mean square of 2.34. On their own k-mesh, these sums have 0.27 states per eV and atom at the Fermi level.", "The resistivity times λ is 32.4 × 10⁻¹⁶ Ω m² along c, 42.6 along a and 49.5 along b, with a harmonic mean of 40.3."]}, "run_times": {"this_property": ["r²SCAN single point with band energies, 23 runs (12 atoms, 189 k-points): from 10 s (bands at 54 k-points) to 82 s (bands at 1,904 k-points) on 16 vCPUs (AMD EPYC), summing to 20 min.", "BoltzTraP2, band interpolation and Boltzmann transport, 5 runs (12 atoms, 5 bands): from 2 s (54 irreducible k-points) to 32 s (2,293 irreducible k-points) on 4 vCPUs (AMD EPYC), summing to 47 s.", "BoltzTraP2, band interpolation and Boltzmann transport, 2 runs (12 atoms, 5 bands): 5.0 min (6,673 irreducible k-points) and 9.5 min (13,328 irreducible k-points) on 32 vCPUs (AMD EPYC).", "Together these used 13 vCPU-hours."]}}